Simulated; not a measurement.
{"conductor": "TiSi2 (C54)", "space_group": "Fddd", "grain_boundary": "asymmetric 30° boundary (-1 -5 7)/(1 -7 5)", "series": ["Asymmetric high-angle grain boundaries in TiSi2 (C54)"], "method_of_the_energies": "Plane-wave PAW DFT in our DFT code, at 0 K, without vibrations or spin–orbit coupling. The periodic cell has 186 atoms, and two boundaries about 15 Å apart, which an inversion makes alike. r²SCAN relaxed its atoms (to 0.015 eV/Å, on a coarser mesh, and without the program's test for saddles) and its third vector. The energies are single points on a mesh of 24 k-points in the whole zone, in a single layer along the normal, with a Gaussian smearing of 0.15 eV extrapolated to none, and with the search for lower electronic states on. Those in PBEsol and RPBE are on r²SCAN's structures, scaled evenly to each method's own bulk volume. The plane waves fade out smoothly around 450 eV in r²SCAN, 450 eV in PBEsol and 450 eV in RPBE. The boundary's energy is the excess over the perfect crystal, strained as each grain is, on the same k-points in the plane, so that much of their error cancels.", "method_of_the_resistance": "Landauer transmission at zero bias between two semi-infinite perfect crystals, from plane-wave PAW DFT in our DFT code, in r²SCAN, PBEsol and LAK (the meta-GGA of Lebeda, Aschebrock and Kümmel), all on one structure. The junction's potential comes from a slab of 283 atoms, with about 15 Å or more of each crystal, k-points that span 38 Å or more, a Gaussian smearing of 0.1 eV and no search for lower electronic states. Each crystal's potential comes from a bulk run of its own. The plane waves fade out smoothly around 360 eV in r²SCAN, 330 eV in PBEsol and 570 eV in LAK. The conductance per area, G, is averaged over the electrons' energies at 300 K, with the atoms at rest, and is summed over 58 inequivalent k-points in r²SCAN, on a fixed mesh of 14×8. With G₁ and G₂ the perfect crystals' ballistic conductances, the specific resistance is 1/G − (1/G₁ + 1/G₂)/2, a formula that takes the arriving electrons' directions to be randomised. 1 fΩ m² is 10⁻¹⁵ Ω m². The junction is one boundary of the periodic cell, cut midway to the next on each side, and not relaxed again. The program's second, refined self-consistent run was left out.", "structure_found_by": "Learned potentials only proposed the structures. 4 independent searches, and one more from their best, made 13,220 trials on the learned PET-MAD-XS, many with annealing, that varied the grains' slide and the boundary's number of atoms, and exchanged unlike atoms, at the crystal's own composition. The learned PET-MAD ranked the best, and another learned potential annealed the lowest again. r²SCAN relaxed 19 candidates, and this is the lowest that ended soundly, as the relaxation's mesh ranked them. No larger repeat was tried, and the search kept the boundary to a layer about 10 Å thick.", "tests": "These tests began from our usual meshes, which have a single layer of k-points along the normal. We tested one randomly drawn high-angle boundary in each of nine conductors, in r²SCAN. Grains about 1.7 times as thick changed the energy by at most 3%. Outside MoSi2, they changed the resistance by 4% in Cu and by under 2% in the rest. In six, 18 Å of each crystal in place of 11, and a finer sum over k-points, each changed the resistance by under 1%. MoSi2's changed by 7% with a longer slab and by 2% with a finer sum. Searches twice as long, from other seeds, changed the energy by at most 1.9% for eight boundaries in elemental metals and eight in compounds, but two of their resistances by 5 and 9%. For one boundary each in CoAl, RhAl, IrAl, NiSi and NiSi2, 22 Å of each crystal in place of 15 changed the resistance by at most 0.4%, though a crystal's potential had strayed by up to 0.5 eV. On 15 ordered grain boundaries in 11 conductors, 25 Å of each crystal in the slab changed the resistance by at most 0.5%. As a second code, SIESTA with TBtrans repeated 21 of our smaller general boundaries and faults in PBEsol, on the same structures and by the same formula. Of those, 9 had guests, and all were drawn at random. Our DFT code's whole resistance differed from SIESTA's by a median 0.9%, and by at most 19%.", "lab_check": "We found no usable measurement of the resistance of a boundary or fault in such a compound. On elemental metals' clean boundaries this method missed its lab check, as in earlier studies, since real polycrystals resisted up to several times as much. These energies haven't been compared with measurements.", "geometry": {"chosen": "At random, from the boundaries with unlike planes on the two sides that fit a small periodic cell, are turned by over 15° and lie over 10° from a symmetric one. It stands for a general boundary, but isn't a draw from a real film's.", "lower grain": {"plane": "(-1 -5 7)", "along_x": "[-2 -1 -1]"}, "upper grain": {"plane": "(1 -7 5)", "along_x": "[-2 -1 -1]"}, "disorientation_deg": 30, "that_smallest_equivalent_rotation's_axis_from_the_boundary's_normal_deg": 89, "largest_strain_of_either_grain_in_the_plane_percent": 0.72, "r²SCAN_lattice_constants_A": [4.779, 8.228, 8.521]}, "energy_J_m2": {"r²SCAN": 1.39, "PBEsol": 1.52, "RPBE": 1.31}, "resistance": {"r²SCAN": {"specific_resistance_fOhm_m2": 2.03, "conductance_per_fOhm_m2": 0.2721, "perfect_crystal's_ballistic_conductance_per_fOhm_m2": {"lower grain": 0.608, "upper grain": 0.611}, "percent_of_channels_reflected": {"lower grain": 55.3, "upper grain": 55.5}, "percent_that_must_reflect_for_want_of_a_channel_at_the_same_wavevector_of_this_cell": {"lower grain": 4.0, "upper grain": 4.0}, "change_in_the_resistance_on_every_other_k_point_percent": -2.8}, "PBEsol": {"specific_resistance_fOhm_m2": 2.03, "conductance_per_fOhm_m2": 0.2728, "perfect_crystal's_ballistic_conductance_per_fOhm_m2": 0.61, "percent_of_channels_reflected": 55.3, "percent_that_must_reflect_for_want_of_a_channel_at_the_same_wavevector_of_this_cell": 4.0, "change_in_the_resistance_on_every_other_k_point_percent": -3.4}, "LAK": {"specific_resistance_fOhm_m2": 2.01, "conductance_per_fOhm_m2": 0.2744, "perfect_crystal's_ballistic_conductance_per_fOhm_m2": {"lower grain": 0.611, "upper grain": 0.616}, "percent_of_channels_reflected": {"lower grain": 55.1, "upper grain": 55.4}, "percent_that_must_reflect_for_want_of_a_channel_at_the_same_wavevector_of_this_cell": {"lower grain": 4.0, "upper grain": 5.0}, "change_in_the_resistance_on_every_other_k_point_percent": -2.8}}, "its_range_across_methods_as_percent_of_their_mean": 1.0, "resistivity_that_one_such_boundary_across_a_line_every_10_nm_would_add_uOhm_cm": {"r²SCAN": 20.3, "PBEsol": 20.3, "LAK": 20.1}, "resistance_over_that_of_a_wall_that_scatters_every_electron_at_random": {"r²SCAN": 1.2, "PBEsol": 1.2, "LAK": 1.2}, "copper_by_the_same_methods": {"of": "the mean of six asymmetric high-angle grain boundaries", "specific_resistance_fOhm_m2": {"r²SCAN": 0.185, "PBEsol": 0.184, "LAK": 0.19}, "this_one's_over_that": {"r²SCAN": 11, "PBEsol": 11, "LAK": 11}}, "another_form_of_this_boundary": {"about": "In r²SCAN, the highest form on which one of the searches ended, as the relaxation's mesh ranked them.", "energy_J_m2": 1.53, "specific_resistance_fOhm_m2": 1.77}, "the_boundary": {"about": "In r²SCAN, against the perfect crystal with as many atoms. An atom is disturbed if its dozen or so nearest neighbours lie, as a root mean square, over 0.25 Å from their places on either side, where one of the wrong element counts as missing.", "repeat's_area_A2": 87.8, "excess_volume_A3_per_A2": 0.2, "disturbed_atoms_per_nm2": 44.4, "thickness_of_their_layer_A": 6.4, "change_in_pairs_within_2.99_A_per_nm2": {"Si–Si": -4.6, "Si–Ti": -13.7, "Ti–Ti": 0.0}, "shortest_distances_A": {"Si–Si": {"here": 2.24, "in_the_bulk": 2.52}, "Si–Ti": {"here": 2.43, "in_the_bulk": 2.55}, "Ti–Ti": {"here": 3.06, "in_the_bulk": 3.19}}, "roomiest_hole's_distance_to_its_atoms_A": {"here": 2.18, "in_the_bulk": 1.74}}, "structure": {"repeat_in_the_plane_A": [[7.6103, 0.0, 0.0], [2.4128, 11.5434, 0.0]], "lower_crystal": {"fills_the_heights_below_A": 0.0, "vectors_A": [[-7.6103, 0.0, 0.0], [-2.4128, -11.5434, 0.0], [2.9754, -3.6144, 0.9569]], "atoms_A": [["Ti", -8.405, -6.569, -1.316], ["Ti", -5.347, -5.675, -1.555], ["Si", -1.555, -3.948, -1.016], ["Si", -3.013, -5.577, -2.569], ["Si", -3.834, -3.981, 0.059], ["Si", -6.857, -7.367, -3.172]]}, "atoms_between_A": [["Si", 6.195, 7.58, 0.036], ["Si", 3.122, 6.676, 0.3], ["Ti", 5.432, 10.198, 0.354], ["Ti", 2.372, 9.294, 0.595], ["Si", 2.252, 1.264, 0.675], ["Si", 6.805, 0.353, 0.899], ["Si", 1.554, 3.932, 1.03], ["Si", 6.102, 3.051, 1.275], ["Ti", 8.41, 6.562, 1.297], ["Ti", 5.349, 5.686, 1.518], ["Si", 7.648, 9.204, 1.587], ["Si", 4.577, 8.307, 1.81], ["Si", 4.525, 0.337, 1.994], ["Si", 3.871, 10.995, 2.223], ["Ti", 3.756, 2.934, 2.31], ["Si", 3.007, 5.563, 2.551], ["Ti", 0.721, 2.063, 2.552], ["Si", 7.559, 4.672, 2.79], ["Si", 2.288, 8.248, 2.916], ["Si", 6.871, 7.364, 3.115], ["Ti", 9.139, 10.887, 3.272], ["Ti", 6.094, 9.987, 3.447], ["Si", 5.972, 1.892, 3.508], ["Si", 5.297, 4.659, 3.827], ["Si", 2.93, 1.017, 3.849], ["Ti", 4.561, 7.272, 4.1], ["Si", 2.226, 3.739, 4.23], ["Ti", 1.469, 6.337, 4.452], ["Si", 3.786, 9.935, 4.507], ["Si", 8.26, 8.996, 4.752], ["Si", 0.656, 1.024, 4.903], ["Ti", 7.446, 3.682, 5.141], ["Si", 5.089, 0.07, 5.236], ["Ti", 4.45, 2.728, 5.318], ["Si", 6.74, 6.309, 5.399], ["Si", 3.678, 5.408, 5.527], ["Si", 5.973, 8.897, 5.667], ["Si", 2.896, 8.06, 5.731], ["Ti", 9.758, 10.636, 6.276], ["Ti", 5.137, 11.507, 6.293], ["Si", 6.546, 1.681, 6.439], ["Si", 2.141, 2.629, 6.573], ["Si", 5.564, 4.618, 6.787], ["Si", 1.548, 5.35, 6.871], ["Ti", 8.237, 7.863, 7.06], ["Ti", 5.247, 7.101, 7.332], ["Si", 7.516, 3.615, 7.755], ["Si", 4.238, 2.914, 7.766], ["Si", 6.329, 9.488, 7.941], ["Si", 3.033, 8.44, 7.965], ["Ti", 5.191, 0.322, 8.069], ["Ti", 0.704, 1.258, 8.371], ["Si", 7.443, 5.913, 8.522], ["Si", 3.106, 6.22, 8.847], ["Si", 9.793, 10.513, 8.857], ["Si", 5.217, 11.467, 9.007], ["Ti", 2.135, 3.895, 9.105], ["Ti", 5.245, 4.796, 9.375], ["Si", 4.661, 9.018, 9.67], ["Si", 7.718, 9.922, 9.88], ["Si", 4.383, 2.395, 9.94], ["Si", 7.456, 3.264, 10.111], ["Ti", 6.745, 7.584, 10.138], ["Si", 6.674, 0.984, 10.386], ["Ti", 2.206, 8.402, 10.39], ["Si", 1.29, 6.026, 10.608], ["Si", 2.111, 1.882, 10.664], ["Si", 4.43, 6.893, 10.931], ["Ti", 3.714, 11.044, 11.028], ["Ti", 4.349, 0.391, 11.317], ["Si", 3.622, 4.575, 11.37], ["Si", 6.69, 5.492, 11.643], ["Si", 5.951, 9.608, 11.729], ["Si", 9.027, 10.519, 11.988], ["Ti", 5.856, 3.098, 11.991], ["Ti", 1.307, 4.014, 12.213], ["Si", 8.235, 8.165, 12.371], ["Si", 0.501, 1.628, 12.608], ["Si", 3.683, 9.054, 12.629], ["Si", 3.546, 2.533, 12.869], ["Ti", 2.852, 6.679, 12.938], ["Ti", 5.902, 7.575, 13.203], ["Si", 2.797, 0.19, 13.319], ["Si", 5.076, 5.208, 13.553], ["Si", 5.846, 1.098, 13.56], ["Si", 8.135, 6.105, 13.791], ["Ti", 7.441, 10.265, 13.935], ["Ti", 2.887, 11.166, 14.17], ["Si", 7.375, 3.759, 14.24], ["Si", 2.808, 4.661, 14.481], ["Si", 2.062, 8.796, 14.525], ["Si", 5.113, 9.685, 14.766], ["Ti", 1.991, 2.286, 14.854]], "upper_crystal": {"fills_the_heights_above_A": 14.979, "vectors_A": [[-7.6103, 0.0, 0.0], [-2.4128, -11.5434, 0.0], [-3.0274, 3.5752, 0.9505]], "atoms_A": [["Ti", -5.616, 2.29, 14.856], ["Ti", -2.564, 3.192, 15.102], ["Si", 1.2, 4.394, 16.414], ["Si", -0.237, 3.763, 14.248], ["Si", -1.071, 3.846, 17.347], ["Si", -4.058, 2.537, 12.859]]}}, "run_times": ["r²SCAN relaxation of the bulk, in our DFT code (6 atoms): 46 s on 16 vCPUs (AMD EPYC).", "r²SCAN relaxation of the two strained crystals, in our DFT code (6 atoms): 42 s on one H100.", "search for the boundary's low forms, on the learned potentials PET-MAD-XS and PET-MAD, 5 runs: 5,463 to 5,531 s each on 32 vCPUs (AMD EPYC).", "anneals by molecular dynamics, and relaxations with a learned potential, and not DFT, 3 runs (186 to 198 atoms): 566 to 610 s each on one shared H100.", "r²SCAN relaxation of a form of the boundary, in our DFT code, 19 runs (186 to 204 atoms): 11 to 18 s each on one H100.", "r²SCAN single points of the grains' perfect crystals, in our DFT code, 2 runs (6 atoms): 9 to 14 s each on one H100.", "r²SCAN single point of the bicrystal, in our DFT code, 2 runs (186 to 192 atoms): 36 to 37 s each on one H100.", "PBEsol relaxation of the bulk, in our DFT code (6 atoms): 30 s on 16 vCPUs (AMD EPYC).", "PBEsol single point of the bicrystal, in our DFT code (186 atoms): 24 s on one H100.", "PBEsol single points of the grains' perfect crystals, in our DFT code (6 atoms): 12 s on one H100.", "RPBE relaxation of the bulk, in our DFT code (6 atoms): 29 s on 16 vCPUs (AMD EPYC).", "RPBE single point of the bicrystal, in our DFT code (186 atoms): 22 s on one H100.", "RPBE single points of the grains' perfect crystals, in our DFT code (6 atoms): 13 s on one H100.", "r²SCAN transmission in our DFT code, 2 runs (283 to 285 atoms): 96 to 106 s each on one H100.", "PBEsol transmission in our DFT code (283 atoms): 99 s on one H100.", "LAK transmission in our DFT code (283 atoms): 175 s on one H100."]}